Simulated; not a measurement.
{"film": "amorphous La₂Si₂O₇", "gas": "CH₃OH", "bond": "Si–O", "reaction": "Si–O + CH₃OH → Si–OCH₃ + H–O", "method": "Plane-wave PAW DFT in VASP 6.6.1, at Γ, in fixed periodic cells with one molecule and no spin. The learned potential PET-MAD, with D3(BJ), proposed paths from each bond's roomiest sides, chose the bonds that DFT repeats, and chose the optimiser's steps. r²SCAN+rVV10 converged every minimum and saddle on its own forces at 400 eV, and relaxed down both sides of each saddle. Vibrations, and the energies that an outcome or a doubt quotes, are also at those settings. The other energies are single points at those structures, at 600 eV and with harder PAW datasets for most non-metals, in r²SCAN+rVV10, r²SCAN, rev-vdW-DF2 and PBE0-D3(BJ), of which the last three may prefer other structures. The top and the products were also tried as a triplet and with opposed spins, in r²SCAN+rVV10.", "cells": "The film is modelled by 6 periodic cells, with no surface, which were chosen from 8 for a low energy, a wide gap and few dangling bonds. First the learned potential PET-MAD-S 1.6 quenched them from the melt at a median of about 70 K/ps, with springs to keep hot anions from pairing. r²SCAN, in an earlier build of our DFT code, then aged each by keeping whichever of over 100 local disturbances lowered it, and r²SCAN+rVV10 relaxed it to zero stress. This record uses 3 of them, with their atoms relaxed again in VASP.", "atoms_in_a_cell": {"La": 20, "O": 70, "Si": 20}, "check_against_measurements": "These reactions missed our check against the literature, which is thin, and covers only H₂O and H₂ at Si–O, Ge–O, Si–Si and Si–N. With zero-point energies, r²SCAN+rVV10's lowest energies of reaction were 0.5 to 1.6 eV under four measured enthalpies, in silica, a sodium silicate and amorphous silicon, with one sign right. That mean error of 1.1 eV, or 530% of their size, misses both our first mark of 35% and the looser 0.3 eV that replaced it. Looking afterwards, we found each measured value between our lowest and typical ones, so these quickly made cells' most strained bonds are probably weaker than those that such measurements see. Only two of three measured orders were right, as H₂ came out harder to free from silicon than from its nitride. Two barriers met their mark of 25% on average, which says little: H₂'s release from silicon was 36% too high, and SiO₂'s typical barrier for H₂O matched a value that a model only extrapolates from the growth of cracks.", "known_errors": "In 14 such reactions of small molecules, all four functionals put the top too low against CCSD(T), by 0.16 to 0.23 eV on average (12 to 18%). So their agreement doesn't bound the error, and a rate may be 10³ to 10⁴ times too high at 25 °C, though tunnelling would raise the true one. Their energies of reaction were 0.03 to 0.05 eV off (4 to 8%). At 26 bonds in films, none of them a sulphide or selenide, our second DFT code agreed in r²SCAN+rVV10 to about 0.01 eV (1 to 2%). So did a 2×2×2 mesh, but for In₂O₃ and silicon's Si–Si, where it was 0.05 to 0.08 eV higher (3 to 13%). The search can miss the molecule's lowest pose near a bond, which leaves a barrier too low. The rest is by the learned potential. In a cell twice as wide, tops moved by 0.05 eV on average (3%) and products by 0.08 eV (13%), mostly down. The choice of random bonds leaves a typical value unsure by about 0.2 eV (11% of a top, and 27% of an energy of reaction), and a lowest value depends on these cells' few most strained bonds. The search is less sure in a film with a metal. In three of six such cases, twice the effort found a top or products 0.3 to 0.4 eV lower (about half the lowest values' mean size). It moved medians by up to 0.4 eV (45% of their mean size) for H₂O, and by up to 1.9 eV (160%) for HBr in Al₂O₃, so a large molecule's typical values in a dense film mean little.", "definitions": "The molecule H–Y splits across one of the film's bonds M–X, to give M–Y and X–H. Here M is Si, X is O, and Y is the molecule's O. In a silicate X may have no second Si, so that the reaction there cuts no bridge between two Si. Energies over the free gas include the strain of making room in a cell of fixed volume, which a surface would spare, and which can outweigh the bonds' own energies in a dense film or for a large molecule. The molecule reacts alone, inside the film. A second molecule, a surface, a charge or a radical can lower the barrier greatly. Other reactions, as where H goes to an atom that isn't bonded to M, weren't searched, and may be easier or end lower. These products too may lie lower once they have moved further apart. The top is the path's highest saddle, and the barrier counts from the lowest minimum found before it, which is usually the intact molecule near the bond or bound to M. Its way through the film to that minimum isn't included, and may be the slower step. The potential also proposed other forms of the molecule and of the products near the path's two ends, and the ways between those and the path weren't followed. The energy of reaction is that of the products' lowest form found. Where the film relaxed lower once the gas was taken away, energies count from that. Rates are for one bond, by harmonic transition-state theory, with no tunnelling or back reaction. Only the molecule, M, X and X's own H vibrate, none more softly than 60 cm⁻¹. A prefactor goes with the barrier as given, and so holds the zero-point term. The rate at 1 bar is the rate once there times the chance that a molecule is there, in equilibrium with an ideal gas, and free energies have each gas at 1 bar. The film needn't last at these temperatures.", "search": "The cells have 240 such bonds. The potential searched 24 at random, and 24 more whose tops or products were their cell's lowest in a quicker look at the rest. At the random ones it found a saddle at 20, the molecule falling apart once it was put there at 2, the molecule splitting at another bond first at 1 and products that didn't last at 1. Those counts aren't DFT's.", "summary_eV": {"the lowest top over the free gas": {"r²SCAN+rVV10": -0.08, "r²SCAN": 0.43, "rev-vdW-DF2": 0.08, "PBE0-D3(BJ)": 0.08, "note": "Of the 5 bonds studied, the molecule splits at another bond first at 2."}, "the barrier at the bond with the lowest top": {"r²SCAN+rVV10": 1.02, "r²SCAN": 1.03, "rev-vdW-DF2": 0.96, "PBE0-D3(BJ)": 1.09, "note": "Of the 5 bonds studied, the molecule splits at another bond first at 2."}, "the lowest energy of reaction": {"r²SCAN+rVV10": -0.87, "r²SCAN": -0.34, "rev-vdW-DF2": -0.62, "PBE0-D3(BJ)": -0.75, "note": "With the gas taken from the path's start, the film relaxes to a form 0.27 eV over its first, so energies over the bare film may be too high by as much, and the barrier off by as much."}, "a typical top over the free gas": {"note": "Of the 3 typical bonds studied, the molecule splits at another bond first at 2."}, "a typical barrier": {"note": "Of the 3 typical bonds studied, the molecule splits at another bond first at 2."}, "a typical energy of reaction": {"r²SCAN+rVV10": 1.2, "r²SCAN": 1.69, "rev-vdW-DF2": 1.44, "PBE0-D3(BJ)": 1.15, "note": "It's over 3 bonds."}}, "methods_agree_on": {"the sign of the lowest energy of reaction": true, "the sign of a typical energy of reaction": true, "the order of the bonds' tops": true, "the order of their energies of reaction": true}, "bonds": [{"cell": 1, "atoms_M_and_X": [93, 35], "chosen_for": "being typical", "outcome": "The path has one saddle. The barrier counts from another minimum of the molecule's, which lies 0.24 eV under the path's start. That one's relaxation stopped short of convergence, with a largest force of 0.06 eV/Å. The molecule rests on another atom than M, and the barrier includes its move from there, where it may split more easily.", "over_the_free_gas_and_the_bare_film_eV": {"before the top": {"r²SCAN+rVV10": 1.02, "r²SCAN": 1.51, "rev-vdW-DF2": 1.26, "PBE0-D3(BJ)": 0.99}, "top": {"r²SCAN+rVV10": 2.5, "r²SCAN": 2.99, "rev-vdW-DF2": 2.63, "PBE0-D3(BJ)": 2.46}, "products": {"r²SCAN+rVV10": 0.98, "r²SCAN": 1.45, "rev-vdW-DF2": 1.27, "PBE0-D3(BJ)": 0.84}}, "barrier_eV": {"r²SCAN+rVV10": 1.48, "r²SCAN": 1.47, "rev-vdW-DF2": 1.36, "PBE0-D3(BJ)": 1.47}, "r²SCAN+rVV10": {"zero-point_energies_to_add_eV": {"before the top": 0.13, "top": 0.04, "products": 0.12}, "top's_imaginary_wavenumber_with_the_rest_of_the_film_held_per_cm": 126, "bare_film": {"M's_neighbours_Å": "O 1.61, O 1.63, O 1.65, O 1.66", "X's_neighbours_Å": "Si 1.65, Si 1.66", "angles_at_X_from_M_degrees": [118], "distances_Å": {"M–X": 1.66}, "Bader_charges": {"M": 3.21, "X": -1.65}, "gap_at_Γ_eV": {"r²SCAN+rVV10": 4.9, "PBE0-D3(BJ)": 6.96}}, "before the top": {"distances_Å": {"M–X": 1.66, "M–Y": 2.52, "Y–H": 1.01, "X–H": 3.04}, "Bader_charges": {"M": 3.23, "X": -1.64, "Y": -1.25, "H": 0.66}, "Y's_neighbours_Å": "H 1.01, C 1.41, La 2.52", "other_bonds_changed": {"made": {"La–O(Y)": 1, "La–C": 2}, "parted": {"La–O": 2}}, "gap_at_Γ_eV": {"r²SCAN+rVV10": 4.77, "PBE0-D3(BJ)": 6.87}}, "top": {"distances_Å": {"M–X": 1.86, "M–Y": 1.97, "Y–H": 1.42, "X–H": 1.06}, "Bader_charges": {"M": 3.21, "X": -1.56, "Y": -1.28, "H": 0.65}, "other_bonds_changed": {"made": {"La–O": 1, "La–O(Y)": 1, "La–C": 2}, "parted": {"La–O": 1}}, "gap_at_Γ_eV": {"r²SCAN+rVV10": 4.66, "PBE0-D3(BJ)": 6.74}}, "products": {"distances_Å": {"M–X": 3.6, "M–Y": 1.67, "Y–H": 1.57, "X–H": 1.0}, "Bader_charges": {"M": 3.21, "X": -1.49, "Y": -1.38, "H": 0.67}, "Y's_neighbours_Å": "C 1.44, Si 1.67", "other_bonds_changed": {"made": {"La–O": 4, "La–O(X)": 1}, "parted": {"La–O": 4}}, "gap_at_Γ_eV": {"r²SCAN+rVV10": 4.77, "PBE0-D3(BJ)": 6.84}}, "atoms_about_M_at_the_top_Å": "Si(M) 0.00 0.00 0.00; O 0.65 -1.22 -0.84; O -1.58 -0.28 -0.23; O 0.28 1.44 -0.74; O(X) -0.22 0.55 1.77; O(Y) 1.78 0.09 0.84; H(H) 0.84 0.55 1.80; H 1.25 -1.82 1.52; C 2.12 -1.19 1.35; Si -0.42 2.91 -0.50; O -0.86 -1.84 2.28; Si -1.24 -0.34 2.81; La 2.89 -0.44 -1.43; H 2.76 -1.77 0.67; O -1.34 2.99 0.87; H 2.75 -1.06 2.23; O -2.75 0.00 2.55; O -0.58 -0.23 4.28; O -1.61 2.37 3.49; O 4.61 0.02 0.04; O 2.56 0.69 4.08", "rates": {"25 °C": {"log10_prefactor_per_s": 14.2, "log10_rate_once_there_per_s": -10.8, "log10_rate_at_1_bar_per_s": -40.0, "its_range_over_the_methods": [-48.3, -39.3], "free_energy_of_reaction_eV": 1.67}, "400 °C": {"log10_prefactor_per_s": 13.6, "log10_rate_once_there_per_s": 2.6, "log10_rate_at_1_bar_per_s": -16.3, "its_range_over_the_methods": [-19.9, -15.9], "free_energy_of_reaction_eV": 2.44}, "900 °C": {"log10_prefactor_per_s": 13.5, "log10_rate_once_there_per_s": 7.1, "log10_rate_at_1_bar_per_s": -8.0, "its_range_over_the_methods": [-10.1, -7.8], "free_energy_of_reaction_eV": 3.42}}}}, {"cell": 1, "atoms_M_and_X": [107, 52], "chosen_for": "being typical", "outcome": "By DFT, the molecule splits at another bond first, so only these products are given, as DFT relaxed them from the potential's.", "over_the_free_gas_and_the_bare_film_eV": {"products": {"r²SCAN+rVV10": 1.73, "r²SCAN": 2.25, "rev-vdW-DF2": 1.92, "PBE0-D3(BJ)": 1.79}}, "r²SCAN+rVV10": {"zero-point_energies_to_add_eV": {"products": 0.15}, "bare_film": {"M's_neighbours_Å": "O 1.60, O 1.62, O 1.63, O 1.64", "X's_neighbours_Å": "Si 1.64, La 2.31, La 2.41", "angles_at_X_from_M_degrees": [95, 118], "distances_Å": {"M–X": 1.64}, "Bader_charges": {"M": 3.22, "X": -1.51}, "gap_at_Γ_eV": {"r²SCAN+rVV10": 4.9, "PBE0-D3(BJ)": 6.96}}, "products": {"distances_Å": {"M–X": 3.27, "M–Y": 1.72, "Y–H": 2.82, "X–H": 0.98}, "Bader_charges": {"M": 3.21, "X": -1.44, "Y": -1.39, "H": 0.64}, "Y's_neighbours_Å": "C 1.43, Si 1.72, La 2.50, La 2.55", "other_bonds_changed": {"made": {"La–O(X)": 1, "La–O": 1, "La–O(Y)": 2, "La–C": 1, "O(X)–Si": 1}, "parted": {"La–O": 4, "La–O(X)": 1}}, "gap_at_Γ_eV": {"r²SCAN+rVV10": 4.78, "PBE0-D3(BJ)": 6.88}}, "atoms_about_M_in_the_products_Å": "Si(M) 0.00 0.00 0.00; O 0.74 0.91 1.07; O -0.32 -1.54 0.24; O 0.37 0.33 -1.54; O(Y) -1.56 0.71 0.09; H(H) 0.36 2.09 -1.43; H -1.98 -0.44 -1.61; C -2.39 0.40 -1.04; Si -0.07 0.30 -3.12; La -2.66 -1.22 1.24; H -2.43 1.30 -1.63; O(X) 0.12 3.02 -1.25; La -1.00 2.99 1.09; H -3.38 0.13 -0.71; O -2.17 0.43 2.83; O 2.60 2.46 -1.12; O 0.83 1.56 -3.65; O 1.26 4.18 0.48; Si 1.76 3.87 -1.13; O -2.29 3.27 -2.44; La -0.37 3.90 -3.78; O 1.45 4.64 -2.56", "rates": {"25 °C": {"free_energy_of_reaction_eV": 2.47}, "400 °C": {"free_energy_of_reaction_eV": 3.26}, "900 °C": {"free_energy_of_reaction_eV": 4.26}}}}, {"cell": 2, "atoms_M_and_X": [92, 28], "chosen_for": "a low top and low products", "outcome": "The path has 2 saddles. The barrier counts from another minimum of the molecule's, which lies 0.23 eV under the path's start. The molecule rests on another atom than M, and the barrier includes its move from there, where it may split more easily.", "over_the_free_gas_and_the_bare_film_eV": {"before the top": {"r²SCAN+rVV10": -0.29, "r²SCAN": 0.24, "rev-vdW-DF2": -0.11, "PBE0-D3(BJ)": -0.16}, "top": {"r²SCAN+rVV10": -0.04, "r²SCAN": 0.48, "rev-vdW-DF2": 0.15, "PBE0-D3(BJ)": 0.09}, "products": {"r²SCAN+rVV10": -0.87, "r²SCAN": -0.34, "rev-vdW-DF2": -0.62, "PBE0-D3(BJ)": -0.75}}, "barrier_eV": {"r²SCAN+rVV10": 0.25, "r²SCAN": 0.24, "rev-vdW-DF2": 0.26, "PBE0-D3(BJ)": 0.25}, "r²SCAN+rVV10": {"zero-point_energies_to_add_eV": {"before the top": 0.1, "top": -0.03, "products": 0.07}, "top's_imaginary_wavenumber_with_the_rest_of_the_film_held_per_cm": 347, "each_step's_start,_saddle_and_end_over_the_path's_start,_at_the_search's_settings,_eV": [[0.0, 0.02, -0.73], [-0.73, -0.63, -0.78]], "bare_film": {"M's_neighbours_Å": "O 1.60, O 1.63, O 1.63, O 1.67", "X's_neighbours_Å": "Si 1.63, La 2.41, La 2.44", "angles_at_X_from_M_degrees": [100, 130], "distances_Å": {"M–X": 1.63}, "Bader_charges": {"M": 3.22, "X": -1.53}, "gap_at_Γ_eV": {"r²SCAN+rVV10": 4.51, "PBE0-D3(BJ)": 6.59}}, "before the top": {"distances_Å": {"M–X": 1.63, "M–Y": 3.37, "Y–H": 0.99, "X–H": 1.82}, "Bader_charges": {"M": 3.2, "X": -1.55, "Y": -1.24, "H": 0.65}, "Y's_neighbours_Å": "H 0.99, C 1.43, La 2.51", "other_bonds_changed": {"made": {"La–O": 3, "La–O(Y)": 1}, "parted": {"La–O": 4}}, "gap_at_Γ_eV": {"r²SCAN+rVV10": 4.58, "PBE0-D3(BJ)": 6.76}}, "top": {"distances_Å": {"M–X": 1.68, "M–Y": 2.66, "Y–H": 1.14, "X–H": 1.31}, "Bader_charges": {"M": 3.21, "X": -1.5, "Y": -1.26, "H": 0.64}, "other_bonds_changed": {"made": {"La–O(Y)": 2, "La–O": 4, "La–C": 1, "O–Si(M)": 1}, "parted": {"La–O": 5}}, "gap_at_Γ_eV": {"r²SCAN+rVV10": 4.67, "PBE0-D3(BJ)": 6.83}}, "products": {"distances_Å": {"M–X": 3.16, "M–Y": 1.68, "Y–H": 3.29, "X–H": 0.98}, "Bader_charges": {"M": 3.21, "X": -1.31, "Y": -1.38, "H": 0.61}, "Y's_neighbours_Å": "C 1.42, Si 1.68, La 2.55", "other_bonds_changed": {"made": {"La–O": 4, "La–O(Y)": 1}, "parted": {"La–O": 4}}, "gap_at_Γ_eV": {"r²SCAN+rVV10": 4.79, "PBE0-D3(BJ)": 6.89}}, "atoms_about_M_at_the_top_Å": "Si(M) 0.00 0.00 0.00; O -0.31 -0.88 1.35; O 0.26 1.61 0.25; O(X) -0.04 -0.98 -1.37; O -1.79 0.43 -0.24; O 1.88 -0.23 0.13; H(H) 0.50 -0.04 -2.11; O(Y) 0.76 1.05 -2.33; La -0.16 -3.18 0.12; La -1.31 2.52 -1.53; La 2.72 2.06 -0.93; O 0.82 3.65 -1.35; C 0.84 1.49 -3.65; O -1.94 0.98 -3.48; La -2.03 -1.46 -3.49; H 0.10 0.99 -4.27; H 0.61 2.57 -3.72; H 1.87 1.38 -4.00", "rates": {"25 °C": {"log10_prefactor_per_s": 14.6, "log10_rate_once_there_per_s": 10.4, "log10_rate_at_1_bar_per_s": 4.3, "its_range_over_the_methods": [-4.5, 4.3], "free_energy_of_reaction_eV": -0.24}, "400 °C": {"log10_prefactor_per_s": 13.5, "log10_rate_once_there_per_s": 11.7, "log10_rate_at_1_bar_per_s": 3.7, "its_range_over_the_methods": [-0.3, 3.7], "free_energy_of_reaction_eV": 0.47}, "900 °C": {"log10_prefactor_per_s": 13.2, "log10_rate_once_there_per_s": 12.1, "log10_rate_at_1_bar_per_s": 3.7, "its_range_over_the_methods": [1.4, 3.7], "free_energy_of_reaction_eV": 1.37}}}, "doubts": ["Some of these results are doubtful; see the notes after them."], "notes_on_the_results": {"doubts": ["With the gas taken from the path's start, the film relaxes to a form 0.27 eV over its first, so energies over the bare film may be too high by as much, and the barrier off by as much."]}}, {"cell": 3, "atoms_M_and_X": [95, 86], "chosen_for": "being typical", "outcome": "By DFT, the molecule splits at another bond first, so only these products are given, as DFT relaxed them from the potential's.", "over_the_free_gas_and_the_bare_film_eV": {"products": {"r²SCAN+rVV10": 0.89, "r²SCAN": 1.37, "rev-vdW-DF2": 1.12, "PBE0-D3(BJ)": 0.81}}, "r²SCAN+rVV10": {"zero-point_energies_to_add_eV": {"products": 0.11}, "bare_film": {"M's_neighbours_Å": "O 1.63, O 1.63, O 1.64, O 1.67", "X's_neighbours_Å": "Si 1.64, La 2.36, La 2.85", "angles_at_X_from_M_degrees": [86, 165], "distances_Å": {"M–X": 1.64}, "Bader_charges": {"M": 3.21, "X": -1.55}, "gap_at_Γ_eV": {"r²SCAN+rVV10": 4.59, "PBE0-D3(BJ)": 6.68}}, "products": {"distances_Å": {"M–X": 3.42, "M–Y": 1.67, "Y–H": 2.72, "X–H": 0.97}, "Bader_charges": {"M": 3.21, "X": -1.31, "Y": -1.39, "H": 0.61}, "Y's_neighbours_Å": "C 1.42, Si 1.67, La 2.57", "other_bonds_changed": {"made": {"La–O(Y)": 1, "La–C": 1, "La–O": 3}, "parted": {"La–O": 2}}, "gap_at_Γ_eV": {"r²SCAN+rVV10": 4.5, "PBE0-D3(BJ)": 6.61}}, "atoms_about_M_in_the_products_Å": "Si(M) 0.00 0.00 0.00; O 1.01 -1.02 0.68; O -1.50 -0.19 0.50; O -0.01 -0.30 -1.60; O(Y) 0.64 1.53 0.12; C -0.14 2.36 -0.73; H -1.18 2.04 -0.78; H 0.28 2.35 -1.75; H(H) 3.06 0.61 0.95; H -0.20 3.35 -0.27; O(X) 2.76 0.80 1.86; O -1.38 2.48 2.03; La 2.20 -1.19 2.88; La 1.42 2.77 2.24; O 4.10 -0.72 -0.79; O 3.95 3.42 1.55; O 3.03 2.60 3.90", "rates": {"25 °C": {"free_energy_of_reaction_eV": 1.57}, "400 °C": {"free_energy_of_reaction_eV": 2.33}, "900 °C": {"free_energy_of_reaction_eV": 3.29}}}}, {"cell": 3, "atoms_M_and_X": [107, 45], "chosen_for": "a low top", "outcome": "The path has one saddle. The barrier counts from another minimum of the molecule's, which lies 0.07 eV under the path's start. The molecule rests on another atom than M, and the barrier includes its move from there, where it may split more easily. With the rest of the film held, the reacting atoms have no unstable vibration at the top, so their softest stands in for it, and any rate is rougher.", "over_the_free_gas_and_the_bare_film_eV": {"before the top": {"r²SCAN+rVV10": -1.1, "r²SCAN": -0.6, "rev-vdW-DF2": -0.88, "PBE0-D3(BJ)": -1.02}, "top": {"r²SCAN+rVV10": -0.08, "r²SCAN": 0.43, "rev-vdW-DF2": 0.08, "PBE0-D3(BJ)": 0.08}, "products": {"r²SCAN+rVV10": -0.68, "r²SCAN": -0.17, "rev-vdW-DF2": -0.47, "PBE0-D3(BJ)": -0.53}}, "barrier_eV": {"r²SCAN+rVV10": 1.02, "r²SCAN": 1.03, "rev-vdW-DF2": 0.96, "PBE0-D3(BJ)": 1.09}, "r²SCAN+rVV10": {"zero-point_energies_to_add_eV": {"before the top": 0.1, "top": 0.07, "products": 0.07}, "bare_film": {"M's_neighbours_Å": "O 1.62, O 1.63, O 1.65, O 1.70", "X's_neighbours_Å": "Si 1.62, La 2.41, La 2.89", "angles_at_X_from_M_degrees": [85, 125], "distances_Å": {"M–X": 1.62}, "Bader_charges": {"M": 3.2, "X": -1.56}, "gap_at_Γ_eV": {"r²SCAN+rVV10": 4.59, "PBE0-D3(BJ)": 6.68}}, "before the top": {"distances_Å": {"M–X": 1.62, "M–Y": 3.62, "Y–H": 1.01, "X–H": 4.96}, "Bader_charges": {"M": 3.2, "X": -1.56, "Y": -1.25, "H": 0.66}, "Y's_neighbours_Å": "H 1.01, C 1.44, La 2.63, La 2.83", "other_bonds_changed": {"made": {"La–O(Y)": 2}}, "gap_at_Γ_eV": {"r²SCAN+rVV10": 4.73, "PBE0-D3(BJ)": 6.82}}, "top": {"distances_Å": {"M–X": 1.88, "M–Y": 1.78, "Y–H": 1.93, "X–H": 0.98}, "Bader_charges": {"M": 3.22, "X": -1.39, "Y": -1.38, "H": 0.6}, "other_bonds_changed": {"parted": {"La–O": 1}}, "gap_at_Γ_eV": {"r²SCAN+rVV10": 4.76, "PBE0-D3(BJ)": 6.85}}, "products": {"distances_Å": {"M–X": 3.05, "M–Y": 1.68, "Y–H": 2.86, "X–H": 0.98}, "Bader_charges": {"M": 3.21, "X": -1.29, "Y": -1.38, "H": 0.58}, "Y's_neighbours_Å": "C 1.42, Si 1.68, La 2.57", "other_bonds_changed": {"made": {"La–O": 1, "La–O(Y)": 1, "La–O(X)": 1}, "parted": {"La–O": 1}}, "gap_at_Γ_eV": {"r²SCAN+rVV10": 4.61, "PBE0-D3(BJ)": 6.65}}, "atoms_about_M_at_the_top_Å": "Si(M) 0.00 0.00 0.00; O 1.31 0.12 1.02; O -1.35 -0.77 0.60; O -0.47 1.68 0.23; O(Y) 0.68 -1.39 -0.88; O(X) -0.62 0.30 -1.75; H(H) -0.58 -0.61 -2.11; C 1.69 -2.25 -0.44; H 2.56 -1.71 -0.04; La -3.10 0.22 -0.65; H 1.33 -2.99 0.31; La 1.75 0.57 -3.24; H 2.06 -2.82 -1.30; O -2.56 2.44 -1.88; O 2.07 -1.69 -3.43; O -3.38 -0.67 -2.91; La -2.22 1.36 -4.03; O -0.28 0.10 -4.80", "rates": {"25 °C": {"log10_prefactor_per_s": 13.0, "log10_rate_once_there_per_s": -4.3, "log10_rate_at_1_bar_per_s": -4.3, "its_range_over_the_methods": [-5.5, -3.3], "free_energy_of_reaction_eV": -0.05}, "400 °C": {"log10_prefactor_per_s": 12.8, "log10_rate_once_there_per_s": 5.2, "log10_rate_at_1_bar_per_s": 3.0, "its_range_over_the_methods": [-0.8, 3.0], "free_energy_of_reaction_eV": 0.67}, "900 °C": {"log10_prefactor_per_s": 12.8, "log10_rate_once_there_per_s": 8.5, "log10_rate_at_1_bar_per_s": 3.2, "its_range_over_the_methods": [1.0, 3.2], "free_energy_of_reaction_eV": 1.58}}}}], "run_times": ["r²SCAN+rVV10 relaxation of the film alone, in VASP, 3 runs (110 atoms): 386 to 2,572 s each on 16 vCPUs (AMD EPYC, Intel Xeon).", "a search for the reaction's paths with the learned potential PET-MAD and D3(BJ), 3 runs (116 atoms): 6,749 to 10,607 s each on 8 vCPUs (AMD EPYC, Intel Xeon).", "r²SCAN+rVV10 search for the saddle and its two sides, in VASP, with the learned potential PET-MAD choosing the steps, 5 runs (116 atoms): 3,996 to 18,093 s each on 16 vCPUs (AMD EPYC, Intel Xeon).", "r²SCAN+rVV10 relaxation of the products, in VASP, with the learned potential PET-MAD choosing the steps, 5 runs (116 atoms): 604 to 1,314 s each on 16 vCPUs (AMD EPYC).", "single points in r²SCAN+rVV10, then rev-vdW-DF2, then r²SCAN, then PBE0-D3(BJ), in VASP, 15 runs (6 to 116 atoms): 226 to 9,013 s each on 16 vCPUs (AMD EPYC, Intel Xeon).", "r²SCAN+rVV10 vibrations of the reacting atoms, by finite differences, in VASP, 16 runs (110 to 116 atoms): 1,187 to 7,934 s each on 16 vCPUs (AMD EPYC, Intel Xeon).", "r²SCAN+rVV10 single points with no spin, opposed spins and as a triplet, in VASP, 8 runs (116 atoms): 1,509 to 6,484 s each on 16 vCPUs (AMD EPYC).", "r²SCAN+rVV10 relaxation of the film once the gas is taken out, in VASP, with the learned potential PET-MAD choosing the steps, 5 runs (110 atoms): 1,112 to 3,199 s each on 16 vCPUs (AMD EPYC, Intel Xeon).", "r²SCAN+rVV10 relaxation of the intact molecule, in VASP, with the learned potential PET-MAD choosing the steps (116 atoms): 3,403 s on 32 vCPUs (AMD EPYC).", "r²SCAN+rVV10 relaxation and vibrations of the free gas, in VASP (6 atoms): 964 s on 16 vCPUs (AMD EPYC)."]}